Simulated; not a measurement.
{"formula": "Rb3Tl3CrCl8", "space_group": "C2/m", "property": "band gap", "method": {"name": "HSE06, without phonons or spin–orbit coupling, but for the values that name the coupling", "program": "dft", "known_error": "In our tests on 44 magnetic insulators of 3d metals, HSE06 missed the measured gap, mostly an edge of absorption, by 0.7 eV on average, and was usually too wide."}, "notes": ["The least direct gap is taken within one spin.", "HSE06's band edges were sought on its k-mesh, at points where the ground state's bands lie at or near their edges, and where its own levels pointed to a narrower gap. So a place that symmetry doesn't fix is usually taken from those bands, and is only rough.", "Excitations within a partly filled d shell can absorb light far below this gap.", "That is with the moments along c, and is only an estimate, since a magnet's band edges may be other states in the two methods.", "Coordinates of k are in the reciprocal axes of the conventional cell.", "The remaining notes are on the crystal's structure and ground state.", "r²SCAN+U+rVV10 can choose the wrong magnetic order, or give one to a crystal that really has none.", "With a U, an order of the d orbitals can distort a crystal far more than it really does."], "caution": "The crystal's structure or ground state is in some doubt; see the notes after the results.", "structure": {"cell": {"a": 15.518, "b": 8.913, "c": 9.031, "beta": 124.97}, "sites": [["Rb", "2a", 0, 0, 0], ["Rb", "4e", 0.25, 0.25, 0], ["Tl", "2d", 0, 0.5, 0.5], ["Tl", "4f", 0.25, 0.25, 0.5], ["Cr", "2c", 0, 0, 0.5], ["Cl", "4i", 0.2278, 0, 0.7231], ["Cl", "4i", 0.2519, 0, 0.254], ["Cl", "8j", 0.0008, 0.1939, 0.3095]], "relaxed_in": "r²SCAN+U+rVV10 (U = 1 eV on Cr)", "starting_structure": "a calculated one from the Alexandria database"}, "values": {"band_gap_eV": 3.16, "gap_type": "indirect, but nearly direct", "valence_top_at": "Γ", "conduction_bottom_at": "near k = (0.01, 0.47, −0.48)", "least_direct_gap_eV": 3.19, "least_direct_gap_at": "near k = (0.01, 0.47, −0.48)", "band_gap_with_spin_orbit_eV": 3.14, "sizes_of_the_largest_moments_within_atomic_spheres_μB": {"Cr": 3.5}}, "ground_state": {"method": "r²SCAN+U+rVV10", "program": "dft", "energy_above_hull_meV_per_atom": 65, "band_gap_eV": 1.58, "band_gap_with_spin_orbit_eV": 1.56, "magnetic_order": "ferromagnetic", "kind_of_order_is_decided_in_this_method": false}, "notes_on_the_results": {"notes": ["Both edges belong to the majority spin.", "The gap with spin–orbit coupling is HSE06's, less the 0.02 eV that the coupling takes from the gap in r²SCAN+U+rVV10 on this structure.", "The remaining notes are on the crystal's structure and ground state.", "The crystal's relaxation began in space group R-3m with 15 atoms in the primitive cell, and didn't keep that symmetry.", "The magnetic order is undecided, since the lowest states are too close to rank with confidence. The spins lie 8.9 Å or more apart and hardly couple, so they would be paramagnetic at all but the lowest temperatures.", "The gap depends on the order: in r²SCAN+U+rVV10 and on the same k-points, another state, with opposed spins and no net moment, has a gap that is 0.11 eV wider."]}, "run_times": {"this_property": ["HSE06 single point with band energies (15 atoms, 16 k-points, bands at 5 k-points, spin-polarised): 64 s on 16 vCPUs (Intel Xeon)."]}}